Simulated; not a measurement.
{"property": "XPS core-level shifts at a defect", "host": "Hf₀.₅Zr₀.₅O₂ in hafnia's polar orthorhombic form, with Hf and Zr in alternate (001) planes", "formula": "HfZrO4", "space_group": "Pc", "defect": "Ga on a site of Hf next to a vacancy of O", "symbol": "Ga_Hf–v_O(-1)", "charge": -1, "series": ["Core-level shifts of Ga in Hf₀.₅Zr₀.₅O₂ in hafnia's polar orthorhombic form, with Hf and Zr in alternate (001) planes", "Core-level shifts of the host's atoms around a guest on a site of Hf next to a vacancy of O in Hf₀.₅Zr₀.₅O₂ in hafnia's polar orthorhombic form, with Hf and Zr in alternate (001) planes"], "method": "Every value is calculated by DFT, and not measured, in the plane-wave PAW program VASP 6.6.1. The cell has 144 sites, on a lattice from r²SCAN in our DFT code, with one mean-value k-point, a cutoff of 410 eV, a finer grid for the density than usual and the PAW files Ga_d_GW, Hf_sv_GW, O and Zr_sv. The start is the lowest state of this charge in an earlier search of many sites, shapes and spins, in r²SCAN and HSE06. Its relaxation is in the meta-GGA r²SCAN, as a closed shell. That state's bonds, charges and core levels are used to choose at most three atoms, within 5.5 Å of the defect. On that structure, r²SCAN, the screened hybrid HSE06 and the GGA PBEsol give each one's binding energy as the difference of two total energies (ΔSCF), without and with a whole core hole. Its electron leaves the cell, the valence electrons relax, and the atoms and the other core electrons are held. The hole has no spin, and there is no spin–orbit coupling. Such an energy holds a constant of the PAW file, so only its shift is given, from a reference in the same supercell. Our own code aligns each cell with the perfect one by its far atoms' core levels, and takes out the potential of a charged defect's images, as Kumagai and Oba's point charges (Phys. Rev. B 89, 195205) in the crystal's calculated static permittivity. Bader charges are from critic2, with the smooth valence density summed in the whole density's basins, so they can differ from all-electron ones. The warm-ups start from neutral atoms' density, which in a charged cell draws a harmless warning from VASP's mixer (BRMIX).", "definitions": "A positive shift is to a higher binding energy. It's that between two peaks of one sample, with one Fermi level, in the limit of few defects. A defect that moves the Fermi level also moves all the peaks together, which isn't counted. A charged defect's own potential is counted, with no screening by free carriers or by a nearby defect of the other sign. The initial-state part is from the Kohn–Sham core level in the ground state, and the screening part is the rest, which is negative where the electrons screen the hole better than at the reference. The final state is the one that an SCF with a closed shell reached, and there are no satellites, widths or intensities. Few atoms lie beside a dilute defect, so a shift doesn't show that its peak could be seen. A small v is a vacancy.", "lab_check": "This method missed its lab check, whose mark was a mean miss of 25%. On 36 shifts of a host's atom with one or two known bonds changed, r²SCAN's mean miss was 0.63 eV, or 56% of the measured shifts' mean size (59% in HSE06 and 52% in PBEsol). Of the 34 that were measured at 0.3 eV or more, it gave 33 the right sign and 1 almost no shift, but it gave the smaller shift of Si–H in silicon the wrong sign. All are lines of O, C, Si, Ge or As, so no metal's line was checked, and none was measured at a lone defect in a bulk crystal. They are of the same bond at a surface, at an interface or in a film, where its strain, screening and charge differ. Our shift was too large in 13 of the 14 where our defect was charged (mostly O–H), and too small in 15 of the 22 where it was neutral. On 6 shifts between two forms of a guest, mostly in heavily doped or implanted samples, r²SCAN's mean miss was 2.55 eV (89%), with every sign right. Most of that miss is from two shifts in SiO₂ between forms of opposite charge, which it made about 2.5 times too large.", "known_error": "In our tests in r²SCAN, a cell about twice as large moved 35 shifts at 16 charged defects by a mean 0.02 eV (1.5% of their mean size) and at most 0.08, and 12 shifts at 6 neutral ones by a mean 0.04 eV (6%) and at most 0.15, at a deep defect in silicon. A cutoff of 600 eV with harder PAW files for the light elements moved 20 shifts by a mean 0.01 eV (0.7%). Like atoms' core levels in the perfect cells differ by up to 0.04 eV, and mostly by under 0.01, so a shift of under 0.1 eV means little. Searching 61 defects again, with three times the random moves, found a lower state at 7 of their 183 stable charges (4%).", "notes": ["In our tests on a few gas molecules, this PAW file for Hf, with its frozen core, made Hf 4f shifts from the HfO₂ molecule's line about 0.3 eV (19%) larger than all-electron ΔSCF's in PySCF."], "lines": [{"line": "Ga 2p", "atom": "Ga1", "which": "the defect's own Ga", "neighbours_in_r²SCAN": "3 O at 2.00 to 2.28 Å", "Bader_charge_in_r²SCAN_e": 0.84, "against": "the line of Ga_Hf(-1) in the same crystal", "shift_eV": {"r²SCAN": -0.53, "HSE06": -0.56, "PBEsol": -0.46}, "agreement_between_methods": "The three methods agree on the sign. They span 0.10 eV, or 19% of their mean size.", "parts_in_r²SCAN_eV": {"initial_state": -0.14, "screening": -0.39}, "alignment_and_images_included_in_r²SCAN_eV": -0.02, "reference_sites_in_r²SCAN": [{"neighbours": "6 O at 1.95 to 2.25 Å", "Bader_charge_e": 1.98}]}, {"line": "O 1s", "atom": "O3", "which": "the O whose bonds the defect changes most, or one of several such, which is on or near a site of its own, 2.1 Å from the nearest part of the defect", "neighbours_in_r²SCAN": "1 Ga at 2.14 Å, 2 Zr at 2.17 to 2.22 Å and 1 Hf at 2.23 Å", "Bader_charge_in_r²SCAN_e": -1.32, "against": "the line of O on the same kind of site in the perfect crystal", "shift_eV": {"r²SCAN": -0.53, "HSE06": -0.55, "PBEsol": -0.5}, "shift_from_the_mean_line_of_all_its_sites_eV": {"r²SCAN": -0.31, "HSE06": -0.32, "PBEsol": -0.28}, "agreement_between_methods": "The three methods agree on the sign. They span 0.05 eV, or 9% of their mean size.", "parts_in_r²SCAN_eV": {"initial_state": -0.26, "screening": -0.27}, "alignment_and_images_included_in_r²SCAN_eV": -0.23, "reference_sites_in_r²SCAN": [{"is_this_atom's": true, "share": 0.25, "neighbours": "2 Hf at 2.12 to 2.24 Å and 2 Zr at 2.15 to 2.26 Å", "Bader_charge_e": -1.34, "shift_from_the_mean_eV": 0.21}, {"share": 0.25, "neighbours": "2 Hf at 2.13 to 2.25 Å and 2 Zr at 2.13 to 2.26 Å", "Bader_charge_e": -1.35, "shift_from_the_mean_eV": 0.23}, {"share": 0.25, "neighbours": "2 Hf at 2.04 to 2.13 Å and 1 Zr at 2.17 Å", "Bader_charge_e": -1.33, "shift_from_the_mean_eV": -0.22}, {"share": 0.25, "neighbours": "2 Zr at 2.04 to 2.16 Å and 1 Hf at 2.13 Å", "Bader_charge_e": -1.32, "shift_from_the_mean_eV": -0.22}]}, {"line": "Hf 4f", "atom": "Hf4", "which": "the Hf whose bonds the defect changes most, or one of several such, which is on or near a site of its own, 2.2 Å from the nearest part of the defect", "neighbours_in_r²SCAN": "6 O at 2.01 to 2.24 Å", "Bader_charge_in_r²SCAN_e": 2.56, "against": "the line of Hf in the perfect crystal", "shift_eV": {"r²SCAN": -0.2, "HSE06": -0.2, "PBEsol": -0.16}, "agreement_between_methods": "The three methods agree on the sign. They span 0.04 eV, or 21% of their mean size.", "parts_in_r²SCAN_eV": {"initial_state": -0.01, "screening": -0.19}, "alignment_and_images_included_in_r²SCAN_eV": -0.23, "reference_sites_in_r²SCAN": [{"neighbours": "7 O at 2.04 to 2.25 Å", "Bader_charge_e": 2.67}]}], "structure_in_r²SCAN": {"shape": "One Ga lies 0.75 Å from a 7-fold site of Hf, with 3 O at 2.00 to 2.28 Å. A 3-fold site of O is empty, 1.45 Å from the Ga. The empty site of O is of kind 3 of 4, which has 2 Hf at 2.04 to 2.14 Å and 1 Zr at 2.17 Å in the perfect crystal.", "largest_force_eV_per_Å": 0.03, "triplet_above_the_closed_shell_at_this_structure_and_k_point_eV": 2.71, "nearest_and_most_shifted_atoms": {"columns": "atom, x, y and z (Å from the defect's middle), Bader charge (e), and initial-state shift (eV; Ga 2p, Hf 4f, O 1s and Zr 3d) from its own site in the perfect crystal, or for one of the defect's own atoms from its reference", "rows": ["Ga1 0.267 -0.523 0.426 +0.84 -0.14", "O2 1.116 -0.156 2.204 -1.31 -0.10", "O3 -0.784 -2.058 1.479 -1.32 -0.26", "Hf4 -2.092 1.550 0.352 +2.56 -0.01", "Zr5 0.359 1.565 -2.345 +2.61 +0.00", "O6 2.325 -0.107 -0.457 -1.31 -0.31", "O7 -0.947 2.701 -0.961 -1.38 +0.19", "O8 -2.843 -0.147 -0.420 -1.34 +0.05", "O9 -1.070 -2.279 -1.103 -1.30 -0.53", "O10 -1.525 0.589 2.152 -1.34 +0.04", "O11 -1.450 0.561 -2.937 -1.34 -0.09", "O12 1.657 2.523 -0.985 -1.35 +0.00", "O13 1.924 -2.605 1.616 -1.29 -0.62", "O14 1.145 -0.158 -3.012 -1.32 -0.10", "O15 1.827 -2.685 -1.061 -1.31 -0.79", "O16 -0.776 2.917 1.549 -1.35 -0.04", "Zr17 -2.327 -1.172 -2.284 +2.67 -0.27", "Hf18 -1.993 -3.477 0.263 +2.66 -0.30", "Zr19 0.318 -3.468 -2.206 +2.68 -0.31", "Hf20 3.229 -3.474 0.267 +2.66 -0.36"]}, "references": {"Ga_Hf(-1)": "One Ga lies on a 7-fold site of Hf, with 6 O at 1.95 to 2.25 Å."}, "primitive_cell_Å": ["0.0000 5.0511 0.0000", "-0.0077 0.0000 5.0781", "5.2654 0.0000 -0.0080"], "supercell_matrix": [[-2, 1, -1], [1, -2, -1], [-1, -2, 1]], "nearest_image_Å": 12.5}, "run_times": ["r²SCAN relaxation in VASP, with core levels and a triplet's single point, 2 runs (143 to 144 atoms): 773 to 1,354 s each on 16 vCPUs (AMD EPYC).", "r²SCAN relaxation of the perfect cell in VASP, with core levels (144 atoms): 273 s on 16 vCPUs (Intel Xeon).", "r²SCAN single point in VASP, and its Bader charges in critic2, 3 runs (143 to 144 atoms): 282 to 451 s each on 16 vCPUs (AMD EPYC, Intel Xeon).", "r²SCAN single points without a core hole and with each, in VASP, from a semilocal warm-up, 4 runs (143 to 144 atoms): 418 to 1,505 s each on 16 vCPUs (AMD EPYC, Intel Xeon).", "HSE06 single point without a core hole, in VASP, from a semilocal warm-up, 3 runs (143 to 144 atoms): 1,332 to 1,472 s each on 16 vCPUs (AMD EPYC, Intel Xeon).", "HSE06 single point with a core hole, in VASP, from a semilocal warm-up, 9 runs (143 to 144 atoms): 1,378 to 2,047 s each on 16 vCPUs (AMD EPYC, Intel Xeon).", "PBEsol single points without a core hole and with each, in VASP, from a semilocal warm-up, 4 runs (143 to 144 atoms): 225 to 559 s each on 16 vCPUs (AMD EPYC).", "PBEsol single point without a core hole, in VASP, from a semilocal warm-up (144 atoms): 182 s on 16 vCPUs (AMD EPYC)."]}